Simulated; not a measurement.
{"formula": "Sr2Cu5Ga4", "space_group": "Fmmm", "property": "optical response and colour of a metal", "method": {"name": "r²SCAN", "program": "dft", "known_error": "In our tests on 21 metals, its reflectance near 633 nm missed the measured one by 4 percentage points in the median, but by 19 to 28 in copper, TiN and AuAl₂, and in an earlier test by 38 in VN."}, "notes": ["The spectrum is that of independent particles, without local fields or spin–orbit coupling. The free electrons' damping isn't calculated, but taken as 0.1 eV. The transitions between bands are smeared by 0.1 eV, and their lifetimes, which would smooth peaks and dips, are left out.", "A reflectance is a flat surface's at normal incidence, and the colour is that of its mirror reflection in daylight. They and ε are means over polarisations. The film is free-standing and has that mean ε, and the sunlight is AM1.5G. The sphere is far smaller than the wavelength, and a value for a range is a mean over photon energy.", "r²SCAN puts the filled d bands of Cu too high, so any transitions from them begin too low, in a true metal by some tenths of an eV.", "The lowest plasmon is taken as the first energy at which ε₁ rises through zero with an ε₂ under 2, or under 5 if that zero is sharp. The strongest peak of energy loss can lie far higher. Over 8 eV ε₁ often grazes zero, so the plasmon can be many eV wide, and another zero could have counted. Its energy hasn't been tested against measurement."], "values": {"unscreened_plasma_energy_of_free_electrons_eV": 4.17, "least_unscreened_plasma_energy_over_polarisations_eV": 3.4, "polarisation_of_plasmon_and_onset": "along c", "lowest_plasmon_eV": 12.39, "interband_onset_eV": null, "reflectance_percent": {"450 nm": 53, "550 nm": 59, "633 nm": 60, "650 nm": 61}, "permittivity_at_633_nm": {"ε1": -6.3, "ε2": 17}, "interband_ε2": {"0.5 eV": 49, "0.75 eV": 32, "1 eV": 29, "1.25 eV": 38, "1.5 eV": 26, "2 eV": 17, "3 eV": 10, "5 eV": 5.7}, "plasmonic_quality_−ε1/ε2_at_633_nm": 0.37, "colour_CIELAB": {"L*": 81, "a*": 0, "b*": 5, "C*": 5}, "sunlight_absorbed_by_an_opaque_piece_percent": 38, "daylight_through_a_10_nm_film_percent": 28, "width_of_hyperbolic_range_eV": 0.0, "absorption_of_a_small_sphere_in_water_um2_per_um3": {"400 to 700 nm": 20, "700 to 1350 nm": 4.8}, "mean_interband_ε2_from_800_to_2500_nm": 34}, "structure": {"cell": {"a": 5.3, "b": 9.968, "c": 15.334}, "sites": [["Sr", "8i", 0, 0, 0.3562], ["Cu", "4a", 0, 0, 0], ["Cu", "8e", 0.25, 0.25, 0], ["Cu", "8f", 0.25, 0.25, 0.25], ["Ga", "16m", 0, 0.1701, 0.1244]], "relaxed_in": "r²SCAN", "starting_structure": "a calculated one from the Alexandria database"}, "ground_state": {"method": "r²SCAN", "program": "dft", "energy_above_hull_meV_per_atom": 73, "magnetic_order": "none"}, "notes_on_the_results": {"notes": ["The free electrons' plasma energy is 4.17 eV (4.2 along a, 3.4 along b and 4.8 along c). The plasmon is given for light polarised along c, where the crystal conducts best. With the transitions between bands, the lowest plasmon lies at 12.39 eV, where that polarisation's ε₁ rises through zero and ε₂, with the free electrons' part, is 0.69.", "For light polarised along c, the ε₂ of the transitions between bands is already over 1 at 0.3 eV, the lowest energy that is looked at, so no onset is given. A clear window, in which it stays under 1 just above the plasmon, is looked for only where the plasmon lies under 5 eV.", "At 633 nm, by axis, ε is −2.8 + 18i along a, −4.3 + 17i along b and −12 + 16i along c. Depending on the polarisation, it reflects 55% along a, 57% along b and 68% along c, a contrast of 13 points.", "The absorption of a small sphere of it in water has no strong, clear peak between 0.5 and 5 eV, but rises to 91 μm² per μm³ by 5 eV. The sphere's plasmon needs ε₁ near −3.5 and a small ε₂.", "From 0.77 eV to 1.31 eV, ε₁ is negative for one polarisation and positive for another. But to count as hyperbolic it has to be larger in size than ε₂ in both, and no such range is 0.05 eV wide. Within that stretch it comes nearest at 0.92 eV, where ε is −21 + 24i along a, 14 + 16i along b and −17 + 57i along c."]}, "run_times": {"this_property": ["r²SCAN single point with independent-particle optics (11 atoms, 324 k-points, 155 bands, k·p interpolation between the k-points): 2.3 min on 4 vCPUs (AMD EPYC)."]}}